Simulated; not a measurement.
{"formula": "BaCaGa", "space_group": "P4/nmm", "property": "Bader charges", "method": {"name": "r²SCAN, with Bader's analysis of the density", "program": "our DFT code", "known_error": "In our tests on over 100 crystals, our DFT code's and VASP's mean charges of an element differed by 0.01 e in the median, and by about 0.3 e at most, in perchlorates, where our DFT code's match a calculation with all the electrons."}, "notes": ["A Bader charge is not an oxidation state: in a salt it's usually smaller, and in an alloy it also counts how the atoms share the space.", "Our own script averages the atoms' charges, and gives any maximum of the density on a bond between two like atoms of a non-metal or metalloid to those atoms.", "Electrons between the atoms, as in an electride, count as an atom's unless the density has a maximum there."], "caution": "The crystal's structure or ground state is in some doubt; see the notes after the results.", "structure": {"origin_choice": 2, "cell": {"a": 5.141, "c": 8.324}, "sites": [["Ba", "2c", 0.25, 0.25, 0.3666], ["Ca", "2a", 0.75, 0.25, 0], ["Ga", "2c", 0.25, 0.25, 0.7782]], "relaxed_in": "r²SCAN", "starting_structure": "a calculated one from the Alexandria database"}, "values": {"mean_charges_e": {"Ba": 1.06, "Ca": 1.21, "Ga": -2.26}, "mean_basin_volumes_Å3": {"Ba": 36.2, "Ca": 17.9, "Ga": 55.9}}, "ground_state": {"method": "r²SCAN", "program": "our DFT code", "energy_above_hull_meV_per_atom": 31, "magnetic_order": "ferromagnetic"}, "notes_on_the_results": {"notes": ["The remaining notes are on the crystal's structure and ground state.", "DFT often gives a metal weak moments that the real one lacks, so this one's may not be real."]}, "run_times": {"this_property": ["Our DFT code, r²SCAN single point with Bader charges (6 atoms, 392 k-points, spin-polarised): 70 s on 4 vCPUs (Intel Xeon)."]}}